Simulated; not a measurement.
{"formula": "Nb6WIr", "space_group": "Amm2", "property": "plasma frequency and Fermi velocity", "method": {"name": "r²SCAN", "program": "The DFT code and BoltzTraP2 26.3.1", "known_error": "In our tests on 28 metals, its plasma frequencies missed the measured ones by 13% in the median and were mostly too high, most of all in the magnets Fe and FeSn, at 1.7 and 2.6 times the measured."}, "notes": ["BoltzTraP2 interpolated the bands from 622 irreducible k-points. The sums over the Fermi surface are at 300 K, without spin–orbit coupling. The plasma frequency is Drude's, unscreened. All electrons are taken to have one mean free path λ, which isn't calculated. Correlations that make electrons heavier are left out."], "structure": {"cell": {"a": 4.57, "b": 6.484, "c": 9.212}, "sites": [["Nb", "2a", 0, 0, 0], ["Nb", "2b", 0.5, 0, 0.2504], ["Nb", "4d", 0, 0.2497, 0.2501], ["Nb", "4e", 0.5, 0.2476, 0.4999], ["W", "2a", 0, 0, 0.4989], ["Ir", "2b", 0.5, 0, 0.7496]], "relaxed_in": "r²SCAN", "starting_structure": "a calculated one from the Alexandria database"}, "values": {"plasma_frequency_eV": 5.52, "rms_fermi_velocity_1e5_m_per_s": 6.23, "resistivity_times_mean_free_path_1e-16_ohm_m2": 10.9, "lowest_plasma_frequency_eV": 5.1, "highest_plasma_frequency_eV": 6.19, "resistivity_times_mean_free_path_along_best_axis_1e-16_ohm_m2": 8.98, "resistivity_times_mean_free_path_along_worst_axis_1e-16_ohm_m2": 12.3}, "ground_state": {"method": "r²SCAN", "program": "dft", "energy_above_hull_meV_per_atom": 30, "magnetic_order": "none"}, "notes_on_the_results": {"notes": ["The plasma frequency is 6.19 eV along b, 5.20 along a and 5.10 along c, with a root mean square of 5.52. On their own k-mesh, these sums have 0.51 states per eV and atom at the Fermi level.", "The resistivity times λ is 8.98 × 10⁻¹⁶ Ω m² along b, 12.0 along c and 12.3 along a, with a harmonic mean of 10.9."]}, "run_times": {"this_property": ["r²SCAN single point with band energies (8 atoms, 360 k-points, bands at 96 k-points): 32 s on 4 vCPUs (AMD EPYC).", "r²SCAN single point with band energies, 4 runs (8 atoms, 360 k-points): from 17 s (bands at 275 k-points) to 21 s (bands at 320 k-points) on 16 vCPUs (AMD EPYC), summing to 75 s.", "BoltzTraP2, band interpolation and Boltzmann transport, 3 runs (8 atoms): from 6 s (7 bands, 96 irreducible k-points) to 8 s (8 bands, 275 irreducible k-points) on 4 vCPUs (AMD EPYC), summing to 21 s.", "Together these used 24 vCPU-minutes."]}}